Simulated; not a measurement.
{"formula": "Sr2La6Cu3IrO16", "space_group": "C2/m", "property": "Mössbauer parameters", "of": {"nucleus": "193Ir"}, "method": {"name": "r²SCAN", "program": "dft", "known_error": "These runs use the DFT code's usual PAW data, as the ground state did."}, "notes": ["The hyperfine field rests on the calculated magnetic order, leaves out its orbital and dipolar parts, which can be as large, and isn't given as a value. It has hardly been tested at this nucleus, and may be several times off.", "Spin–orbit coupling is left out, which can move the gradients at and beside Ir. In our tests it moved some heavy elements' by next to nothing, and Bi's in Bi₂Se₃ by over half.", "The gradients are those of the magnetic state, whose order, uneven filling of the orbitals or slight distortion can give a site a gradient or an asymmetry that the structure's symmetry forbids.", "The gradient at Ir depends on how its open d shell is filled, which spin–orbit coupling, left out here, can change. In our tests on four salts of Fe with nearly degenerate d orbitals, the splittings were mostly 1.6 to 3 times too large.", "The remaining notes are on the crystal's structure and ground state.", "The magnetic orders were compared without spin–orbit coupling, which is strong on Ir, and can change which is lowest.", "r²SCAN+U can choose the wrong magnetic order, or give one to a crystal that really has none.", "Where Cu is beyond divalent, the gap and the moments can be false: r²SCAN with a U gave both to LaCuO₃, whose films are paramagnetic metals (Wang et al., arXiv:2504.07369, 2025)."], "caution": "The crystal's structure or ground state is in some doubt; see the notes after the results.", "values": {"sites": {"Ir": {"isomer_shift_mm_per_s": -1.0, "quadrupole_splitting_mm_per_s": -2.98, "Vzz_1e21_V_per_m2": -18.9, "asymmetry": 0.34, "Vzz_axis": "towards a neighbouring O", "contact_hyperfine_field_T": null}}}, "structure": {"cell": {"a": 17.071, "b": 5.377, "c": 10.974, "beta": 130.07}, "sites": [["Sr", "4i", 0.3635, 0, 0.378], ["La", "4i", 0.1394, 0, 0.3836], ["La", "4i", 0.1421, 0, 0.9095], ["La", "4i", 0.3562, 0, 0.852], ["Cu", "2a", 0, 0, 0], ["Cu", "4i", 0.5013, 0, 0.754], ["Ir", "2c", 0, 0, 0.5], ["O", "4i", 0.1589, 0, 0.6259], ["O", "4i", 0.1814, 0, 0.1728], ["O", "4i", 0.3091, 0, 0.0146], ["O", "4i", 0.3162, 0, 0.5709], ["O", "8j", 0.0054, 0.2526, 0.1285], ["O", "8j", 0.0218, 0.2489, 0.6509]], "relaxed_in": "r²SCAN+U (U = 3 eV on Cu)", "starting_structure": "a calculated one from the Materials Project"}, "ground_state": {"method": "r²SCAN+U", "program": "dft", "energy_above_hull_meV_per_atom": 36, "magnetic_order": "ferrimagnetic", "kind_of_order_is_decided_in_this_method": false}, "notes_on_the_results": {"notes": ["The parameters are for atoms at rest. Velocities are for the γ ray of 73 keV. They are calculated without the U, on the structure and in the magnetic order that r²SCAN+U gave. The splitting has the sign of eQVzz, for the ground level's tabulated quadrupole moment Q of +751 mb (Stone, IAEA, INDC(NDS)-0833, 2021).", "At Ir the calculation gives a contact hyperfine field of −12.4 T, counted as positive along the crystal's net spin moment.", "By Löwdin's projections in the DFT code, Ir's d orbitals hold 7.04 electrons, and dxy + dx²−y² − (dxz + dyz)/2 − dz² is −0.51, with z along the axis of Vzz. These counts move charge from anions to cations, so they compare only between sites with like neighbours, and to about 0.03 electron. A positive imbalance makes Vzz more positive, but uneven p orbitals, which aren't counted, often outweigh it.", "The isomer shift is against Ir metal, from the density at the nucleus by a straight line that is fitted to the measured shifts of 7 sites. So few sites make the known error itself unsure, and five of them are complex ions, which we calculated in salts of our own choice.", "The remaining notes are on the crystal's structure and ground state.", "The lowest calculated mixture of competing phases rests on the fitted energy of Cu, with which that metal's compounds are usually off by 0.1 eV for each of its atoms, and seldom by over 0.3. Alloys and other metal-rich compounds of Cu are left out in r²SCAN+U, and one of them might lower the mixture.", "The magnetic order is undecided, since the lowest states are too close to rank with confidence.", "The electrons with a U may settle in several states, and this is the lowest that a search found in this cell.", "The crystal has moments on Ir, which has no U, and in our tests on such compounds the gap in r²SCAN+U was typically a third of HSE06's.", "We don't give the band gap with spin–orbit coupling, which is in doubt."]}, "run_times": {"this_property": ["r²SCAN single point with electric field gradients (28 atoms, 120 k-points, spin-polarised): 2.3 min on 16 vCPUs (Intel Xeon).", "r²SCAN single point, 3 runs (28 atoms, spin-polarised): from 27 s (30 k-points) to 74 s (120 k-points) on 16 vCPUs (AMD EPYC), summing to 2.8 min.", "Together these used 82 vCPU-minutes."]}}